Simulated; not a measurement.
{"formula": "CdSnSbP", "space_group": "Cc", "property": "infrared spectrum", "method": {"name": "r²SCAN+rVV10, from the harmonic vibrations at Γ and the Born charges, with the response to a field in r²SCAN", "program": "dft", "known_error": "In our tests of r²SCAN on 200 measured infrared and Raman lines of 41 crystals, half of the frequencies were within 1.6% and nine in ten within 7%, soft ones worst, but no intensity was compared with a measurement."}, "notes": ["By symmetry, the optical modes are 10A′ + 11A″, seen in both Raman and infrared spectra.", "Only a few kinds of bond are examined in naming a mode's motion, so it may also stretch others.", "The lines are at their harmonic, transverse frequencies. Stability away from Γ wasn't calculated. Intensities are areas, averaged over directions and for a mole of the formula as it's written. A relative one has the largest as 100. Brackets give the direction of the field that is absorbed. Only the main shares of the kinetic energy are given.", "The values leave out spin–orbit coupling."], "caution": "Some of these results are doubtful; see the notes after them.", "structure": {"cell": {"a": 8.801, "b": 8.81, "c": 7.432, "beta": 125.24}, "sites": [["Cd", "4a", 0, 0.1485, 0], ["Sn", "4a", 0.0355, 0.3877, 0.5012], ["Sb", "4a", 0.1457, 0.121, 0.7504], ["P", "4a", 0.1446, 0.3806, 0.251]], "relaxed_in": "r²SCAN+rVV10", "starting_structure": "a calculated one from the Open Quantum Materials Database"}, "values": {"infrared_active_lines": 21, "strongest_line_cm-1": null}, "ground_state": {"method": "r²SCAN+rVV10", "program": "dft", "energy_above_hull_meV_per_atom": 20, "magnetic_order": "none"}, "notes_on_the_results": {"notes": ["In r²SCAN+rVV10 the least direct gap is only 0.30 eV, just under our limit of 0.3 eV, below which the response to a field may not be converged. So the spectrum's numbers are only as calculated, and none but the number of lines counts as a value.", "The second strongest line, at 289 cm⁻¹, is 82% as strong as the strongest, so a small error could make them change places.", "The Born charges, as means over directions and each element's atoms, are 2.10 for Cd, 2.32 for Sn, −1.63 for Sb and −2.80 for P. A line's dipole needn't follow from the mean Born charges, since their principal values run from −2.04 to −1.11 for Sb.", "The highest longitudinal wave lies at 333 cm⁻¹.", "The remaining notes are on the crystal's structure and ground state.", "In r²SCAN+rVV10, a gap as narrow as this crystal's is often half the real one, or less."]}, "run_times": {"this_property": ["r²SCAN+rVV10 finite-difference Γ-point phonons with their ground state (8 atoms, 180 k-points): 2.9 min on 16 vCPUs (AMD EPYC).", "r²SCAN DFPT permittivity and Born charges with their ground state (8 atoms, 180 k-points, further k-points of its own for the field's response): 3.2 min on 16 vCPUs (AMD EPYC).", "Together these used 98 vCPU-minutes."]}}